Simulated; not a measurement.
{"formula": "C4H14CdCl2N2O5S", "space_group": "P2_1", "property": "band gap under pressure", "method": {"name": "r²SCAN+rVV10, from cells of slightly less and more volume with the shape and atoms relaxed, at 0 K", "program": "dft", "known_error": "In our tests of r²SCAN on nine mostly stiff crystals without moments, the gap's dE/d ln V was on average 1.0 eV from the measured one and its dE/dP 7 meV per GPa, though a soft crystal's error per GPa can be many times that."}, "notes": ["Its molecules, chains or layers are only weakly bound to one another, so the modulus, and any slope per GPa, is rough.", "The remaining notes are on the crystal's structure and ground state.", "The gap in r²SCAN+rVV10 is typically 20 to 30% too narrow, by our tests."], "values": {"gap_slope_with_pressure_meV_per_GPa": 92.5, "gap_slope_with_log_volume_eV": -2.49, "least_direct_gap_slope_with_log_volume_eV": -2.48, "hydrostatic_bulk_modulus_GPa": 26.9}, "structure": {"cell": {"a": 9.156, "b": 7.364, "c": 9.291, "beta": 115.18}, "sites": [["N", "2a", 0.0345, 0, 0.1652], ["N", "2a", 0.2645, 0.1473, 0.461], ["H", "2a", 0.0776, 0.5065, 0.931], ["H", "2a", 0.062, 0.6108, 0.6862], ["H", "2a", 0.0636, 0.371, 0.6947], ["H", "2a", 0.0865, 0.8771, 0.1562], ["H", "2a", 0.0669, 0.2808, 0.1597], ["H", "2a", 0.1475, 0.9821, 0.5645], ["H", "2a", 0.1362, 0.5478, 0.3531], ["H", "2a", 0.219, 0.551, 0.5381], ["H", "2a", 0.1616, 0.1502, 0.0622], ["H", "2a", 0.2076, 0.2676, 0.4688], ["H", "2a", 0.2385, 0.8658, 0.4561], ["H", "2a", 0.3764, 0.1402, 0.5589], ["H", "2a", 0.3678, 0.0401, 0.3168], ["H", "2a", 0.3621, 0.2801, 0.3214], ["Cd", "2a", 0.5014, 0.905, 0.0077], ["C", "2a", 0.0082, 0.9915, 0.3128], ["C", "2a", 0.137, 0.1582, 0.1668], ["C", "2a", 0.1673, 0.9844, 0.4573], ["C", "2a", 0.2942, 0.1568, 0.3156], ["O", "2a", 0.1348, 0.4903, 0.4479], ["O", "2a", 0.1387, 0.6482, 0.1802], ["O", "2a", 0.2952, 0.4915, 0.0678], ["O", "2a", 0.3294, 0.8173, 0.1191], ["O", "2a", 0.4237, 0.6024, 0.3408], ["S", "2a", 0.3015, 0.6405, 0.1795], ["Cl", "2a", 0.2974, 0.1499, 0.8364], ["Cl", "2a", 0.3822, 0.6636, 0.7777]], "relaxed_in": "r²SCAN+rVV10", "starting_structure": "a measured one from the Crystallography Open Database"}, "ground_state": {"method": "r²SCAN+rVV10", "program": "dft", "energy_above_hull_meV_per_atom": 116, "band_gap_eV": 5.03, "magnetic_order": "none"}, "notes_on_the_results": {"notes": ["With 2% less and more volume (steps of 0.02 in ln V), and the shape and atoms relaxed, the pressure changes by +0.57 and −0.51 GPa, which is a bulk modulus of 26.9 GPa. Each 1% of volume changes a by 0.38%, b by 0.33% and c by 0.37%, and the angles too.", "The r²SCAN+rVV10 gap changes by +49 meV when squeezed and by −50 meV when stretched, so dE/d ln V is −2.49 eV and dE/dP is 92.5 meV per GPa.", "The gap stays direct, so the least direct gap has nearly the same slope."]}, "run_times": {"this_property": ["r²SCAN+rVV10 relaxation in a fixed cell, 7 runs (58 atoms, 72 k-points): from 47 s (3 steps) to 1.9 min (7 steps) on 16 vCPUs (AMD EPYC), summing to 9.1 min.", "r²SCAN+rVV10 single point with band energies, 3 runs (58 atoms, bands at 41 k-points): from 31 s to 34 s (both of those: 3×3×3 k-mesh) on 16 vCPUs (AMD EPYC), summing to 97 s.", "Together these used 2.8 vCPU-hours."]}}